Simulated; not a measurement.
{"formula": "Na3Th2PaTe6", "space_group": "C2/m", "property": "magnetic ground state among collinear orders", "method": {"name": "r²SCAN+rVV10", "program": "dft", "known_error": "On compounds of Ce, Yb and the actinides in our tests, it told rightly whether a magnet has a net moment or is an antiferromagnet in 29 of 41, and gave moments to 30 of 43 that have no magnetic order. Its competing phases and elements may have used any of our builds. Put on one zero, their energies agreed within 0.13 meV per atom in nine of ten, but about one magnetic run in fifty ended in another state."}, "notes": ["The moments are spins alone, and a site's is that within a sphere whose radius is about 0.4 of its atom's shortest bond.", "The values with spin–orbit coupling rest on a further run, with no atom moved and the spins started along c. All the others leave it out.", "Few compounds of Pa have been made, so a missing competing phase is likelier than usual.", "A partly filled 5f shell has several states in r²SCAN, and a calculation can end in one that is up to 0.1 eV per atom above the lowest, with another gap and another ranking of the magnetic orders. In our tests, r²SCAN's volumes for metals with moments on uranium, plutonium or americium ran from 6% too small to 15% too large.", "The fillings of the 5f orbitals in these states weren't compared, so some of the difference between them may not be a coupling of the spins.", "DFT can miss strong correlation in the 5f bands of protactinium, so the real states at the Fermi level may be quite different.", "r²SCAN+rVV10 can give a metal moments that are too large, or that the real one lacks, and can choose the wrong order."], "caution": "Some of these results are doubtful; see the notes after them.", "values": {"magnetic_order": "antiferromagnetic", "kind_of_order_is_decided_in_this_method": true, "net_moment_μB_per_formula_unit": 0.0, "site_moments_μB": {"Th": [0.09, -0.09], "Pa": [1.51, -1.51]}, "with_spin_orbit": {"sizes_of_spin_moments_μB": {"Pa": 1.38}}, "without_it_on_the_same_k_points": {"sizes_of_spin_moments_μB": {"Pa": 1.52}}, "list_of_orders": [{"order": "spins opposed in all of the Pa–Pa pairs at 7.55 Å and none at 8.09 Å", "energy_meV_per_magnetic_atom": -32}, {"order": "spins opposed in half of the Pa–Pa pairs at 7.55 Å and none at 8.09 Å", "energy_meV_per_magnetic_atom": -24}, {"order": "the ground state's order (spins opposed in all of the Pa–Pa pairs at 7.55 Å and all at 8.09 Å)", "energy_meV_per_magnetic_atom": -24}, {"order": "spins opposed in half of the Pa–Pa pairs at 7.55 Å and all at 8.09 Å", "energy_meV_per_magnetic_atom": -22}, {"order": "parallel spins", "energy_meV_per_magnetic_atom": 0}]}, "structure": {"cell": {"a": 7.711, "b": 12.821, "c": 8.086, "beta": 106.97}, "sites": [["Na", "2a", 0, 0, 0], ["Na", "4g", 0, 0.3356, 0], ["Th", "4h", 0, 0.1765, 0.5], ["Pa", "2d", 0, 0.5, 0.5], ["Te", "4i", 0.2431, 0, 0.7387], ["Te", "8j", 0.2545, 0.3358, 0.7529]], "relaxed_in": "r²SCAN+rVV10", "starting_structure": "a calculated one from the Alexandria database"}, "ground_state": {"method": "r²SCAN+rVV10", "program": "dft", "energy_above_hull_meV_per_atom": 55}, "notes_on_the_results": {"notes": ["By their coarse meshes of k-points, the list's energies can be several meV off.", "The moments on protactinium are the spins alone, without the orbital moment, which opposes the spin and is usually as large or larger. The real moments on protactinium, and their order, may be quite different, and in many such metals they vanish.", "Spins are opposed in all of the Pa–Pa pairs at 7.48 Å and in none at 7.71 Å. With its spins parallel, the net moment is 2.94 μB per formula unit, which counts the spin outside the spheres too.", "This is the lowest state found from seven collinear starts. The list's distances and energies, per Pa, are from rougher runs with fewer k-points, on the structure relaxed from parallel spins. With the two compared states relaxed and with the full k-points, this state lies 54 meV per Pa below parallel spins. The order that is lowest in the list ends 6.0 meV per Pa above this one. The list leaves out further states, from −0.2 up.", "This order ends lower than in the list, after a relaxation that strains the crystal by up to 1.9% and shifts atoms by up to 0.06 Å.", "Spin–orbit coupling takes the ground state's density of states at the Fermi level from 0.35 to 0.42 per eV per atom."]}}